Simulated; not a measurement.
{"formula": "C38H36", "space_group": "P-1", "property": "electric field gradients and quadrupole couplings", "method": {"name": "r²SCAN+rVV10", "program": "dft", "known_error": "In our tests on 74 crystals, 83 quadrupole couplings of various elements lay typically 10% from the measured ones, and within 25% four times in five, though small ones can be far off."}, "notes": ["The gradients are for atoms at rest. Vzz is the tensor's principal value of largest size. A coupling is the size of eQVzz/h, for the isotope's tabulated quadrupole moment Q (Stone, IAEA, INDC(NDS)-0833, 2021). A site's number counts its element's sites in the structure's order.", "Our tests had no ²H. Where water or a CH₃, NH₃ or NH₄ group turns, a measured coupling is an average, and can be far smaller."], "caution": "The crystal's structure or ground state is in some doubt; see the notes after the results.", "values": {"sites": {"C1": {"Vzz_1e21_V_per_m2": 2.72, "asymmetry": 0.18}, "C2": {"Vzz_1e21_V_per_m2": 2.84, "asymmetry": 0.22}, "C3": {"Vzz_1e21_V_per_m2": 2.9, "asymmetry": 0.14}, "C4": {"Vzz_1e21_V_per_m2": 2.64, "asymmetry": 0.25}, "C5": {"Vzz_1e21_V_per_m2": 2.19, "asymmetry": 0.69}, "C6": {"Vzz_1e21_V_per_m2": 3.23, "asymmetry": 0.21}, "C7": {"Vzz_1e21_V_per_m2": 2.66, "asymmetry": 0.25}, "C8": {"Vzz_1e21_V_per_m2": 2.94, "asymmetry": 0.04}, "C9": {"Vzz_1e21_V_per_m2": 0.52, "asymmetry": 0.25}, "C10": {"Vzz_1e21_V_per_m2": 1.57, "asymmetry": 0.1}, "C11": {"Vzz_1e21_V_per_m2": 2.42, "asymmetry": 0.53}, "C12": {"Vzz_1e21_V_per_m2": 3.12, "asymmetry": 0.2}, "C13": {"Vzz_1e21_V_per_m2": -0.6, "asymmetry": 0.7}, "C14": {"Vzz_1e21_V_per_m2": -2.44, "asymmetry": 0.15}, "C15": {"Vzz_1e21_V_per_m2": 0.72, "asymmetry": 0.16}, "C16": {"Vzz_1e21_V_per_m2": 3.0, "asymmetry": 0.15}, "C17": {"Vzz_1e21_V_per_m2": 2.66, "asymmetry": 0.25}, "C18": {"Vzz_1e21_V_per_m2": 0.76, "asymmetry": 0.31}, "C19": {"Vzz_1e21_V_per_m2": -1.64, "asymmetry": 0.27}, "H1": {"Vzz_1e21_V_per_m2": 2.84, "asymmetry": 0.07, "Vzz_axis": "towards a neighbouring C", "isotope": "2H", "quadrupole_coupling_size_MHz": 0.196, "highest_NQR_line_MHz": 0.15}, "H2": {"Vzz_1e21_V_per_m2": 2.86, "asymmetry": 0.06, "Vzz_axis": "towards a neighbouring C", "isotope": "2H", "quadrupole_coupling_size_MHz": 0.198, "highest_NQR_line_MHz": 0.152}, "H3": {"Vzz_1e21_V_per_m2": 2.88, "asymmetry": 0.07, "Vzz_axis": "towards a neighbouring C", "isotope": "2H", "quadrupole_coupling_size_MHz": 0.199, "highest_NQR_line_MHz": 0.153}, "H4": {"Vzz_1e21_V_per_m2": 2.85, "asymmetry": 0.06, "Vzz_axis": "towards a neighbouring C", "isotope": "2H", "quadrupole_coupling_size_MHz": 0.197, "highest_NQR_line_MHz": 0.151}, "H5": {"Vzz_1e21_V_per_m2": 2.69, "asymmetry": 0.03, "Vzz_axis": "towards a neighbouring C", "isotope": "2H", "quadrupole_coupling_size_MHz": 0.186, "highest_NQR_line_MHz": 0.141}, "H6": {"Vzz_1e21_V_per_m2": 2.75, "asymmetry": 0.03, "Vzz_axis": "towards a neighbouring C", "isotope": "2H", "quadrupole_coupling_size_MHz": 0.19, "highest_NQR_line_MHz": 0.144}, "H7": {"Vzz_1e21_V_per_m2": 2.88, "asymmetry": 0.06, "Vzz_axis": "towards a neighbouring C", "isotope": "2H", "quadrupole_coupling_size_MHz": 0.199, "highest_NQR_line_MHz": 0.153}, "H8": {"Vzz_1e21_V_per_m2": 2.87, "asymmetry": 0.07, "Vzz_axis": "towards a neighbouring C", "isotope": "2H", "quadrupole_coupling_size_MHz": 0.199, "highest_NQR_line_MHz": 0.152}, "H9": {"Vzz_1e21_V_per_m2": 2.8, "asymmetry": 0.02, "Vzz_axis": "towards a neighbouring C", "isotope": "2H", "quadrupole_coupling_size_MHz": 0.193, "highest_NQR_line_MHz": 0.146}, "H10": {"Vzz_1e21_V_per_m2": 2.74, "asymmetry": 0.02, "Vzz_axis": "towards a neighbouring C", "isotope": "2H", "quadrupole_coupling_size_MHz": 0.189, "highest_NQR_line_MHz": 0.143}, "H11": {"Vzz_1e21_V_per_m2": 2.74, "asymmetry": 0.03, "Vzz_axis": "towards a neighbouring C", "isotope": "2H", "quadrupole_coupling_size_MHz": 0.19, "highest_NQR_line_MHz": 0.144}, "H12": {"Vzz_1e21_V_per_m2": 2.8, "asymmetry": 0.03, "Vzz_axis": "towards a neighbouring C", "isotope": "2H", "quadrupole_coupling_size_MHz": 0.194, "highest_NQR_line_MHz": 0.147}, "H13": {"Vzz_1e21_V_per_m2": 2.85, "asymmetry": 0.03, "Vzz_axis": "towards a neighbouring C", "isotope": "2H", "quadrupole_coupling_size_MHz": 0.197, "highest_NQR_line_MHz": 0.149}, "H14": {"Vzz_1e21_V_per_m2": 2.82, "asymmetry": 0.03, "Vzz_axis": "towards a neighbouring C", "isotope": "2H", "quadrupole_coupling_size_MHz": 0.195, "highest_NQR_line_MHz": 0.148}, "H15": {"Vzz_1e21_V_per_m2": 2.85, "asymmetry": 0.06, "Vzz_axis": "towards a neighbouring C", "isotope": "2H", "quadrupole_coupling_size_MHz": 0.197, "highest_NQR_line_MHz": 0.151}, "H16": {"Vzz_1e21_V_per_m2": 2.84, "asymmetry": 0.06, "Vzz_axis": "towards a neighbouring C", "isotope": "2H", "quadrupole_coupling_size_MHz": 0.196, "highest_NQR_line_MHz": 0.15}, "H17": {"Vzz_1e21_V_per_m2": 2.81, "asymmetry": 0.03, "Vzz_axis": "towards a neighbouring C", "isotope": "2H", "quadrupole_coupling_size_MHz": 0.195, "highest_NQR_line_MHz": 0.147}, "H18": {"Vzz_1e21_V_per_m2": 2.8, "asymmetry": 0.03, "Vzz_axis": "towards a neighbouring C", "isotope": "2H", "quadrupole_coupling_size_MHz": 0.194, "highest_NQR_line_MHz": 0.146}}}, "structure": {"cell": {"a": 6.138, "b": 7.636, "c": 15.049, "alpha": 93.8, "beta": 96.67, "gamma": 107.08}, "sites": [["C", "2i", 0.0016, 0.4523, 0.2549], ["C", "2i", 0.0158, 0.7904, 0.6159], ["C", "2i", 0.0832, 0.9361, 0.1501], ["C", "2i", 0.0903, 0.8318, 0.0721], ["C", "2i", 0.107, 0.1956, 0.3127], ["C", "2i", 0.1243, 0.5356, 0.6744], ["C", "2i", 0.1135, 0.3201, 0.2477], ["C", "2i", 0.1294, 0.6584, 0.6096], ["C", "2i", 0.2535, 0.3957, 0.6723], ["C", "2i", 0.2375, 0.0618, 0.31], ["C", "2i", 0.2517, 0.962, 0.2254], ["C", "2i", 0.2628, 0.7486, 0.0659], ["C", "2i", 0.2683, 0.6351, 0.9814], ["C", "2i", 0.3428, 0.0311, 0.3883], ["C", "2i", 0.398, 0.4014, 0.5966], ["C", "2i", 0.4282, 0.8812, 0.2186], ["C", "2i", 0.4325, 0.7765, 0.1404], ["C", "2i", 0.4405, 0.7404, 0.9235], ["C", "2i", 0.444, 0.0096, 0.4621], ["H", "2i", 0.0118, 0.5496, 0.2049], ["H", "2i", 0.0245, 0.8862, 0.5653], ["H", "2i", 0.042, 0.1871, 0.9853], ["H", "2i", 0.0566, 0.005, 0.8462], ["H", "2i", 0.1298, 0.2579, 0.6704], ["H", "2i", 0.0967, 0.5886, 0.942], ["H", "2i", 0.2119, 0.3152, 0.1926], ["H", "2i", 0.2249, 0.6533, 0.5538], ["H", "2i", 0.2912, 0.3666, 0.5309], ["H", "2i", 0.311, 0.511, 0.999], ["H", "2i", 0.3653, 0.4171, 0.737], ["H", "2i", 0.3965, 0.8609, 0.9019], ["H", "2i", 0.3859, 0.2108, 0.0391], ["H", "2i", 0.4421, 0.6535, 0.8631], ["H", "2i", 0.4295, 0.2849, 0.8634], ["H", "2i", 0.4379, 0.0975, 0.7245], ["H", "2i", 0.4961, 0.3037, 0.6035], ["H", "2i", 0.479, 0.4621, 0.4026]], "relaxed_in": "r²SCAN+rVV10", "starting_structure": "a measured one from the Crystallography Open Database"}, "ground_state": {"method": "r²SCAN+rVV10", "program": "dft", "energy_above_hull_meV_per_atom": 170, "magnetic_order": "none"}, "notes_on_the_results": {"notes": ["The remaining notes are on the crystal's structure and ground state.", "In our tests on crystals of molecules, so narrow a gap in r²SCAN+rVV10 was typically 25 to 40% narrower than HSE06's, which may itself be too narrow."]}, "run_times": {"this_property": ["r²SCAN+rVV10 single point with electric field gradients (74 atoms, 60 k-points): 18 s on 16 vCPUs (AMD EPYC)."]}}